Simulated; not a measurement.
{"formula": "NaDyPd6O8", "space_group": "Pm-3", "property": "lattice thermal conductivity", "of": {"temperature_K": 300}, "method": {"name": "the phonons' Boltzmann equation with three-phonon, four-phonon and isotope scattering but none by electrons, and wave-like tunnelling between branches, on forces from r²SCAN", "program": "Our DFT code, phono3py 4.13 and FourPhonon 1.3, with our own scripts for the force constants", "known_error": "In our test on six metals, against the lattice's part in published calculations that have the electrons' scattering, three came within 15% and three were about 2 to 4 times too high, and four carbides and nitrides that we checked for their high values were 4 to 9 times too high."}, "notes": ["The conductivity is a mean over directions, for the perfect lattice as it is at 0 K, whether or not that survives to this temperature.", "The force constants were fitted to the forces in 54 randomly displaced supercells, without the long-range forces of Born charges, which need a gap.", "In r²SCAN the crystal has no gap, or one of under 0.1 eV. Heat that electrons carry, which is most of a good metal's, is left out, and so is their scattering of phonons. In our test, InAs, InSb and black phosphorus, whose calculated gaps are under 0.1 eV, came within 13% of their measured conductivities. Cu, TiC and θ-TaN came within 15% of the lattice's part in published calculations that have that scattering, but W was 4 times as high. Al was about 2 to 3.5 times as high as published even without it. TiN, HfN, TaC and NbC, which were checked for their high values, were 4 to 9 times as high as published lattice parts.", "The strongest bonds set the cubic forces' share, which says little of a loosely held atom.", "The carriers' medians are weighted by the heat that each mode carries, and that of the free path needn't be the product of the other two. These medians follow whichever modes still carry the heat, so more scattering can raise them.", "Branches are counted from the lowest at each wavevector.", "The phonons' mesh has 343 wavevectors, and a listed mode's share of the heat is that of all its equivalent wavevectors together. The modes nearest Γ also stand for the longer waves that the mesh misses, so their shares, and those of the lowest frequencies, depend on the mesh.", "Tunnelling between branches is in the conductivity, and is left out of the shares of the heat and of the medians.", "The crystal is taken as perfectly ordered, and any mixing of its elements on one kind of site, as in a solid solution, would usually lower the conductivity, and greatly if their masses differ widely.", "The 4f levels of Dy, which scatter phonons and hold heat in a real crystal, are left out.", "The heat capacity and the diffusivity too are the vibrations' alone.", "The supercells' electrons are smeared by 0.2 eV, which weakens any anomaly that comes from the Fermi surface.", "Wavevectors q are in the reciprocal axes of the conventional cell.", "Our tests of these vibrations against measurement had no crystal with a partly filled 4f shell in the core.", "The remaining notes are on the crystal's structure and ground state.", "Dy is calculated as trivalent, with its 4f electrons held in the core, so their moment and levels are left out. Its PAW file is pslibrary's, regenerated with an added f projector that was set by agreement with VASP."], "caution": "The crystal's structure or ground state is in some doubt; see the notes after the results.", "structure": {"cell": {"a": 5.752}, "sites": [["Na", "1a", 0, 0, 0], ["Dy", "1b", 0.5, 0.5, 0.5], ["Pd", "6f", 0.2492, 0, 0.5], ["O", "8i", 0.2589, 0.2589, 0.2589]], "relaxed_in": "r²SCAN", "starting_structure": "a calculated one from the Open Quantum Materials Database"}, "values": {"conductivity_W_per_m_K": 12, "isotopically_pure_conductivity_W_per_m_K": 12, "conductivity_in_100_nm_grains_W_per_m_K": 6.9, "frequency_below_which_heat_is_carried_in_100_nm_grains_cm-1": {"50%": 73, "90%": 208}, "percent_of_heat_by_the_lowest_three_branches_in_100_nm_grains": 65, "lattice_thermal_diffusivity_mm2_per_s": 4.2, "isochoric_heat_capacity_MJ_per_m3_K": 2.78, "heat_carriers": {"median_free_path_nm": 67, "median_speed_km_per_s": 2.7, "median_lifetime_ps": 23, "percent_of_heat_capacity_that_carries_half_the_heat": 1.3}, "frequency_below_which_heat_is_carried_cm-1": {"50%": 63, "90%": 170}, "percent_of_heat_by_frequency_cm-1": {"0 to 50": 27, "50 to 75": 40, "75 to 100": 11, "100 to 125": 3, "125 to 150": 8, "150 to 175": 3, "175 to 200": 2, "200 to 225": 1, "over 225": 5}, "percent_of_heat_by_branch": {"1": 19, "2": 30, "3": 29, "4": 2, "5": 1, "6": 2, "7 to 48": 18}, "modes_that_carry_the_most_heat": [{"branch": 3, "at": "q = (1/7, 0, 0)", "equivalent_wavevectors": 6, "frequency_cm-1": 48, "speed_km_per_s": 5.6, "lifetime_ps": 60, "percent_of_heat": 11.7}, {"branch": 3, "at": "q = (1/7, 1/7, 0)", "equivalent_wavevectors": 12, "frequency_cm-1": 62, "speed_km_per_s": 5.0, "lifetime_ps": 34, "percent_of_heat": 8.6}, {"branch": 2, "at": "q = (1/7, 1/7, 0)", "equivalent_wavevectors": 12, "frequency_cm-1": 37, "speed_km_per_s": 3.1, "lifetime_ps": 47, "percent_of_heat": 4.7}, {"branch": 2, "at": "q = (2/7, 1/7, 1/7)", "equivalent_wavevectors": 24, "frequency_cm-1": 57, "speed_km_per_s": 2.9, "lifetime_ps": 32, "percent_of_heat": 4.2}, {"branch": 3, "at": "q = (1/7, 1/7, 1/7)", "equivalent_wavevectors": 8, "frequency_cm-1": 73, "speed_km_per_s": 4.5, "lifetime_ps": 26, "percent_of_heat": 3.2}, {"branch": 1, "at": "q = (2/7, 1/7, 1/7)", "equivalent_wavevectors": 24, "frequency_cm-1": 53, "speed_km_per_s": 2.7, "lifetime_ps": 23, "percent_of_heat": 2.8}, {"branch": 2, "at": "q = (2/7, 2/7, 1/7)", "equivalent_wavevectors": 24, "frequency_cm-1": 73, "speed_km_per_s": 2.6, "lifetime_ps": 26, "percent_of_heat": 2.7}, {"branch": 2, "at": "q = (2/7, 0, 1/7)", "equivalent_wavevectors": 12, "frequency_cm-1": 51, "speed_km_per_s": 3.2, "lifetime_ps": 30, "percent_of_heat": 2.6}], "heat_capacity_weighted_anharmonic_linewidth_percent_of_frequency": 1.4, "cubic_forces_at_classical_thermal_displacements_percent_of_harmonic": 16, "four_phonon_percent_of_heat_carrying_phonons_scattering": 11, "tunnelling_percent_of_conductivity": 3}, "ground_state": {"method": "r²SCAN", "program": "our DFT code", "energy_above_hull_meV_per_atom": 0, "magnetic_order_without_4f_moments": "none"}, "notes_on_the_results": {"notes": ["The conductivity would be 13% higher without four-phonon scattering, and unchanged in the relaxation-time approximation.", "Our own correction for the longest sound waves, which phono3py's mesh samples poorly, gives 13% of the conductivity.", "The grains' walls are taken to scatter every phonon. The conductivity in grains includes 0.33 W/(m K) of tunnelling, which was calculated again with the walls' scattering added to the modes' widths.", "By the fitted force constants, the lowest optical mode at Γ is 118 cm⁻¹, with 75% of its kinetic energy on Dy and 19% on Pd; and the lowest mode of the waves that double the cell, at X, is 51 cm⁻¹, moving the atoms mostly across the wavevector, with 52% of its kinetic energy on Pd, 33% on Dy and 16% on O. A mode can be low because its atoms are heavy, so these shares needn't show which atom is held most loosely.", "A separate calculation of its harmonic spectrum, by frozen waves, found no imaginary mode at its own wavevectors.", "The remaining notes are on the crystal's structure and ground state.", "The ground state's bands, in r²SCAN, touch or overlap only slightly, and that functional can close a real gap."]}, "run_times": {"this_property": ["Drawing of randomly displaced supercells: 2 s on 4 vCPUs (AMD EPYC).", "Our DFT code, r²SCAN single point, 58 runs: from 18 s (48 atoms, 3×3×3 k-mesh) to 2.5 min (80 atoms, 72 k-points) on 16 vCPUs, summing to 44 min.", "phono3py and FourPhonon, phonon Boltzmann transport with three-phonon scattering and randomly sampled four-phonon processes, after a fit of force constants to given forces (16 atoms, 343 three-phonon q-points): 69 s on 16 vCPUs (AMD EPYC).", "Together these used 12 vCPU-hours."]}}